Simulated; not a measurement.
{"material": "PtGe₂ on GaN(0001)", "family": "contacts to nitride semiconductors", "design": {"semiconductor": "GaN", "face": "(0001)", "contact": "PtGe2"}, "name": "PtGe₂ on GaN(0001)", "semiconductor": "GaN", "semiconductor_face": "(0001)", "contact": "PtGe2", "contact_structure": "CaCl₂ type", "contact_space_group": "Pnnm", "spin": "none, so any magnetic order is left out", "terminating_element": null, "segregated_element": null, "method": "Periodic cells of alternating semiconductor and contact, each with two interfaces and its own orientation of the contact, which takes the strain. The learned potential PET-MAD chose each cell's endings and arrangement. Our DFT code then relaxed all but the semiconductor's middle in r²SCAN (PAW, 480 eV). A barrier joins r²SCAN's Fermi level to the bulk's HSE06 band edges through the electrostatic potential in that middle, with spin–orbit coupling in the valence edge. It is the named face's, and the interface energy is the mean of that face's and the opposite one's. The interface energy is against the bulk semiconductor and the strained contact, whose strain energy is the learned potential's, at the chemical potentials given, which are in the middle of any range that is left free, and against the pure element for any added atoms. That with no reservoir has each cell at the potentials that favour it least, of those that the two crystals allow. A relaxation has settled once its forces are under 0.12 eV/Å and the next step promises under 0.03 eV, or once they are under 0.35 eV/Å and two steps have gained under 0.03 eV.", "check_against_measurements": {"summary": "This method failed its comparison with measurements on such contacts. Against published electron barriers of 13 contacts on GaN and AlN, it was 1.16 eV off (root mean square), though studies of n-type and p-type layers differ by more than that among themselves. Within one study, the difference between two contacts was 1.00 eV off, which is worse than the 0.42 eV of predicting none. AlGaN₂, BN, most compounds and interface energies are unchecked. That comparison came before the search was made to favour stoichiometric faces, and a rerun of most of its cases was still worse than predicting none. The calculated gaps of GaN and AlN are 3.15 and 5.61 eV, against a measured 3.43 (Liu et al., MRS Proceedings) and 6.02 (Physical Review B 82, 075208, 2010). So these values are this method's, and aren't known to be a real contact's.", "properties": {}}, "notes": ["on this polar face the barrier is rough, as the potential's slope in the semiconductor's middle is followed in a straight line to the face", "every interface is clean and at 0 K; the search lets the outer 3 to 4 Å of each crystal mix, which for a reactive metal can take up most or all of the contact, as that may be only 11 Å thick", "the search is short and can miss the lowest arrangement, and the barriers have no image lowering or band bending", "the k-mesh is shifted to leave out the zone's centre, so states at a band's very edge aren't sampled; a negative barrier means that the Fermi level lies in the band, and its size is rough", "VASP supplied the band edges' small steps from the k-mesh to the true extrema, and the spin–orbit shift", "in choosing the cells, any more or less N than a stoichiometric face has was priced at whichever end of the semiconductor's range of chemical potentials favours it least", "the search could add or remove outer atoms, so the element that meets the contact needn't be the one that usually ends this face"], "electron_barrier_eV": 1.41, "hole_barrier_eV": 1.74, "hse06_band_gap_eV": 3.15, "interface_energy_J_per_m2": 1.53, "interface_energy_with_no_reservoir_J_per_m2": 1.58, "values_are": "means over the cells", "cells_without_a_result": 0, "barrier_standard_error_eV": 0.19, "barrier_standard_error_is": "from the 0.27 eV by which such a contact's cells usually scatter", "chemical_potentials_against_the_elements_eV": {"Ga": -0.65, "N": -0.65, "Pt": -0.49, "Ge": -0.24}, "cells": [{"contact_face": "(001)", "contact_strains_percent": [2.5, -4.1], "area_angstrom2": 35.2, "formula": "Ga36Ge18N36Pt9", "electron_barrier_eV": 1.27, "hole_barrier_eV": 1.88, "interface_energy_J_per_m2": 1.38, "rough_electron_barrier_at_the_opposite_face_eV": 1.61, "k_mesh": [6, 4, 1], "largest_force_eV_per_angstrom": 0.076, "relaxation_settled": true, "thickest_mixed_layer_angstrom": 0.0, "contact_atoms": 27, "contact_atoms_over_3.6_angstrom_from_the_semiconductors": 17, "structure_from_the_learned_potential": {"lattice_angstrom": [[0.0, 5.523, 0.0], [-6.377, 0.0, 0.0], [1.724, -0.895, 37.588]], "species": ["Ge", "Ge", "Pt", "Pt", "Ge", "Ge", "Pt", "Ge", "Ge", "N", "N", "N", "N", "Ga", "Ga", "Ga", "Ga", "N", "N", "N", "N", "Ga", "Ga", "Ga", "Ga", "N", "N", "N", "N", "Ga", "Ga", "Ga", "Ga", "N", "N", "N", "N", "Ga", "Ga", "Ga", "Ga", "N", "N", "N", "N", "Ga", "Ga", "Ga", "Ga", "N", "N", "N", "N", "Ga", "Ga", "Ga", "Ga", "N", "N", "N", "N", "Ga", "Ga", "Ga", "Ga", "N", "N", "N", "N", "Ga", "Ga", "Ga", "Ga", "N", "N", "N", "N", "Ga", "Ga", "Ga", "Ga", "Pt", "Ge", "Ge", "Ge", "Ge", "Pt", "Ge", "Pt", "Ge", "Ge", "Ge", "Pt", "Pt", "Ge", "Ge", "Ge", "Ge", "Pt"], "cartesian_positions_angstrom": [[-3.168, 0.469, -15.608], [-4.878, 2.29, -15.597], [-0.833, 1.384, -15.54], [-4.026, 4.14, -14.072], [-1.677, 3.209, -13.99], [-6.371, 5.085, -13.978], [-0.836, 1.398, -12.58], [-3.188, 0.405, -12.548], [-4.838, 2.359, -12.51], [-0.038, 0.066, -10.709], [-3.199, 0.008, -10.68], [-1.54, 2.701, -10.7], [-4.752, 2.763, -10.638], [-1.562, 4.567, -10.154], [-4.832, 4.641, -10.125], [-3.122, 1.872, -10.003], [-6.362, 1.84, -9.95], [-4.792, 4.606, -8.139], [-1.597, 4.59, -8.147], [-3.18, 1.844, -8.071], [-6.364, 1.845, -8.027], [-3.188, 5.51, -7.485], [-0.008, 5.507, -7.467], [-1.589, 2.776, -7.443], [-4.77, 2.778, -7.447], [-3.188, -0.003, -5.523], [-4.777, 2.766, -5.5], [-0.002, -0.007, -5.511], [-1.593, 2.765, -5.497], [-4.78, 4.606, -4.866], [0.004, 1.839, -4.872], [-1.596, 4.605, -4.865], [-3.186, 1.838, -4.87], [-4.783, 4.602, -2.917], [0.0, 1.841, -2.917], [-1.594, 4.602, -2.917], [-3.188, 1.841, -2.917], [-3.188, 0.0, -2.277], [-4.783, 2.761, -2.277], [0.0, 0.0, -2.277], [-1.594, 2.761, -2.277], [-3.188, 0.0, -0.32], [-4.783, 2.761, -0.32], [0.0, 0.0, -0.32], [-1.594, 2.761, -0.32], [-4.783, 4.602, 0.32], [0.0, 1.841, 0.32], [-1.594, 4.602, 0.32], [-3.188, 1.841, 0.32], [-4.783, 4.602, 2.277], [0.0, 1.841, 2.277], [-1.594, 4.602, 2.277], [-3.188, 1.841, 2.277], [-3.188, 0.0, 2.917], [-4.783, 2.761, 2.917], [0.0, 0.0, 2.917], [-1.594, 2.761, 2.917], [-3.191, 0.006, 4.876], [-4.78, 2.758, 4.869], [-0.003, -0.001, 4.875], [-1.595, 2.757, 4.874], [-4.783, 4.597, 5.497], [0.005, 1.845, 5.503], [-1.601, 4.598, 5.502], [-3.19, 1.846, 5.521], [-4.79, 4.594, 7.446], [-6.361, 1.851, 7.46], [-1.608, 4.589, 7.458], [-3.192, 1.849, 7.494], [-0.007, 0.002, 8.05], [-3.207, 5.514, 8.082], [-1.573, 2.748, 8.111], [-4.789, 2.782, 8.143], [-0.033, 5.516, 9.965], [-3.225, 5.51, 10.03], [-1.532, 2.724, 10.098], [-4.779, 2.812, 10.14], [-3.169, 1.841, 10.661], [-1.61, 4.589, 10.625], [-4.845, 4.69, 10.782], [-6.312, 1.759, 10.792], [-5.482, 0.485, 13.026], [-1.476, 5.052, 13.041], [-3.103, 1.411, 13.092], [-4.615, 4.156, 14.36], [-6.357, 2.327, 14.376], [-2.295, 3.247, 14.6], [-1.426, 5.111, 15.994], [-5.485, 0.484, 15.993], [-3.167, 1.374, 15.995], [-6.342, 2.33, 17.482], [-4.638, 4.156, 17.484], [-2.301, 3.242, 17.532], [-5.487, 0.486, 19.016], [-1.44, 5.106, 19.008], [-3.16, 1.38, 19.014], [-6.342, 2.334, 20.532], [-4.641, 4.155, 20.537], [-2.303, 3.245, 20.516]]}, "structure_relaxed_in_r2scan": {"lattice_angstrom": [[0.0, 5.523, 0.0], [-6.377, 0.0, 0.0], [1.719, -0.867, 37.45]], "species": ["Ge", "Ge", "Pt", "Pt", "Ge", "Ge", "Pt", "Ge", "Ge", "N", "N", "N", "N", "Ga", "Ga", "Ga", "Ga", "N", "N", "N", "N", "Ga", "Ga", "Ga", "Ga", "N", "N", "N", "N", "Ga", "Ga", "Ga", "Ga", "N", "N", "N", "N", "Ga", "Ga", "Ga", "Ga", "N", "N", "N", "N", "Ga", "Ga", "Ga", "Ga", "N", "N", "N", "N", "Ga", "Ga", "Ga", "Ga", "N", "N", "N", "N", "Ga", "Ga", "Ga", "Ga", "N", "N", "N", "N", "Ga", "Ga", "Ga", "Ga", "N", "N", "N", "N", "Ga", "Ga", "Ga", "Ga", "Pt", "Ge", "Ge", "Ge", "Ge", "Pt", "Ge", "Pt", "Ge", "Ge", "Ge", "Pt", "Pt", "Ge", "Ge", "Ge", "Ge", "Pt"], "cartesian_positions_angstrom": [[-3.171, 0.493, -15.572], [-4.866, 2.269, -15.568], [-0.83, 1.38, -15.502], [-4.02, 4.14, -14.084], [-1.68, 3.229, -13.974], [-6.356, 5.051, -13.976], [-0.822, 1.38, -12.587], [-3.216, 0.385, -12.545], [-4.799, 2.384, -12.512], [-0.055, 0.072, -10.723], [-3.207, 0.002, -10.673], [-1.542, 2.694, -10.706], [-4.752, 2.77, -10.636], [-1.57, 4.559, -10.157], [-4.849, 4.645, -10.127], [-3.122, 1.867, -10.004], [-6.365, 1.844, -9.959], [-4.798, 4.609, -8.14], [-1.6, 4.591, -8.144], [-3.181, 1.845, -8.072], [-6.363, 1.846, -8.032], [-3.191, 5.509, -7.489], [-0.012, 5.509, -7.469], [-1.588, 2.775, -7.447], [-4.772, 2.78, -7.451], [-3.19, -0.001, -5.522], [-4.777, 2.769, -5.5], [-0.003, -0.004, -5.51], [-1.594, 2.766, -5.497], [-4.782, 4.608, -4.871], [0.003, 1.842, -4.876], [-1.597, 4.606, -4.87], [-3.186, 1.84, -4.874], [-4.783, 4.602, -2.917], [0.0, 1.841, -2.917], [-1.594, 4.602, -2.917], [-3.188, 1.841, -2.917], [-3.188, 0.0, -2.277], [-4.783, 2.761, -2.277], [0.0, 0.0, -2.277], [-1.594, 2.761, -2.277], [-3.188, 0.0, -0.32], [-4.783, 2.761, -0.32], [0.0, 0.0, -0.32], [-1.594, 2.761, -0.32], [-4.783, 4.602, 0.32], [0.0, 1.841, 0.32], [-1.594, 4.602, 0.32], [-3.188, 1.841, 0.32], [-4.783, 4.602, 2.277], [0.0, 1.841, 2.277], [-1.594, 4.602, 2.277], [-3.188, 1.841, 2.277], [-3.188, 0.0, 2.917], [-4.783, 2.761, 2.917], [0.0, 0.0, 2.917], [-1.594, 2.761, 2.917], [-3.192, 0.002, 4.876], [-4.781, 2.752, 4.87], [-0.007, -0.004, 4.878], [-1.601, 2.752, 4.874], [-4.785, 4.593, 5.498], [-0.001, 1.844, 5.508], [-1.605, 4.59, 5.508], [-3.193, 1.839, 5.529], [-4.792, 4.584, 7.442], [-6.373, 1.844, 7.464], [-1.617, 4.569, 7.462], [-3.198, 1.834, 7.505], [-0.012, -0.013, 8.047], [-3.211, 5.495, 8.096], [-1.583, 2.732, 8.135], [-4.797, 2.772, 8.148], [-0.041, 5.498, 9.947], [-3.226, 5.488, 10.049], [-1.559, 2.701, 10.144], [-4.795, 2.801, 10.137], [-3.212, 1.817, 10.674], [-1.598, 4.581, 10.643], [-4.859, 4.679, 10.803], [-6.317, 1.738, 10.82], [-5.447, 0.533, 12.954], [-1.395, 5.104, 13.071], [-3.082, 1.381, 13.191], [-4.594, 4.2, 14.333], [-6.314, 2.364, 14.343], [-2.263, 3.282, 14.537], [-1.417, 5.163, 15.968], [-5.469, 0.522, 15.977], [-3.142, 1.398, 15.996], [-6.318, 2.395, 17.434], [-4.642, 4.161, 17.427], [-2.292, 3.278, 17.481], [-5.486, 0.517, 18.96], [-1.446, 5.147, 18.954], [-3.144, 1.403, 18.956], [-6.327, 2.391, 20.45], [-4.648, 4.16, 20.448], [-2.3, 3.276, 20.418]]}}, {"contact_face": "(100)", "contact_strains_percent": [2.5, -7.0], "area_angstrom2": 35.2, "formula": "Ga36Ge24N36Pt13", "electron_barrier_eV": 1.55, "hole_barrier_eV": 1.6, "interface_energy_J_per_m2": 1.67, "rough_electron_barrier_at_the_opposite_face_eV": 0.37, "k_mesh": [6, 4, 1], "largest_force_eV_per_angstrom": 0.069, "relaxation_settled": true, "thickest_mixed_layer_angstrom": 0.0, "contact_atoms": 37, "contact_atoms_over_3.6_angstrom_from_the_semiconductors": 28, "structure_from_the_learned_potential": {"lattice_angstrom": [[0.0, 5.523, 0.0], [-6.377, 0.0, 0.0], [0.902, -0.361, 41.946]], "species": ["Ge", "Ge", "Pt", "Pt", "Ge", "Ge", "Ge", "Ge", "N", "N", "N", "N", "Ga", "Ga", "Ga", "Ga", "N", "N", "N", "N", "Ga", "Ga", "Ga", "Ga", "N", "N", "N", "N", "Ga", "Ga", "Ga", "Ga", "N", "N", "N", "N", "Ga", "Ga", "Ga", "Ga", "N", "N", "N", "N", "Ga", "Ga", "Ga", "Ga", "N", "N", "N", "N", "Ga", "Ga", "Ga", "Ga", "N", "N", "N", "N", "Ga", "Ga", "Ga", "Ga", "N", "N", "N", "N", "Ga", "Ga", "Ga", "Ga", "N", "N", "N", "N", "Ga", "Ga", "Ga", "Ga", "Pt", "Pt", "Pt", "Ge", "Ge", "Ge", "Ge", "Pt", "Pt", "Ge", "Ge", "Ge", "Ge", "Pt", "Pt", "Ge", "Ge", "Ge", "Ge", "Pt", "Pt", "Ge", "Ge", "Ge", "Ge", "Pt", "Pt", "Ge", "Ge"], "cartesian_positions_angstrom": [[-6.073, 1.232, -15.456], [-5.357, 3.924, -15.161], [-1.746, 0.992, -14.118], [-3.085, 3.731, -14.018], [-6.358, 5.345, -12.697], [-1.142, 2.912, -12.636], [-3.606, 0.166, -12.63], [-4.824, 2.526, -12.636], [-3.231, 0.007, -10.718], [-1.536, 2.76, -10.716], [-0.034, 0.006, -10.701], [-4.743, 2.76, -10.676], [-1.622, 4.608, -10.067], [-3.142, 1.851, -10.056], [-4.81, 4.6, -10.037], [-6.346, 1.831, -10.021], [-1.604, 4.603, -8.124], [-3.171, 1.842, -8.117], [-4.789, 4.603, -8.105], [-6.366, 1.839, -8.093], [-3.191, 0.003, -7.454], [-4.769, 2.761, -7.45], [-1.586, 2.766, -7.45], [-0.008, 5.519, -7.449], [-3.189, 0.001, -5.517], [-4.778, 2.761, -5.514], [-0.002, -0.002, -5.513], [-1.591, 2.763, -5.514], [-4.782, 4.602, -4.861], [0.003, 1.841, -4.861], [-1.595, 4.603, -4.859], [-3.184, 1.841, -4.86], [-4.783, 4.602, -2.917], [0.0, 1.841, -2.917], [-1.594, 4.602, -2.917], [-3.188, 1.841, -2.917], [-3.188, 0.0, -2.277], [-4.783, 2.761, -2.277], [0.0, 0.0, -2.277], [-1.594, 2.761, -2.277], [-3.188, 0.0, -0.32], [-4.783, 2.761, -0.32], [0.0, 0.0, -0.32], [-1.594, 2.761, -0.32], [-4.783, 4.602, 0.32], [0.0, 1.841, 0.32], [-1.594, 4.602, 0.32], [-3.188, 1.841, 0.32], [-4.783, 4.602, 2.277], [0.0, 1.841, 2.277], [-1.594, 4.602, 2.277], [-3.188, 1.841, 2.277], [-3.188, 0.0, 2.917], [-4.783, 2.761, 2.917], [0.0, 0.0, 2.917], [-1.594, 2.761, 2.917], [-3.186, -0.003, 4.871], [-4.785, 2.764, 4.877], [-0.002, -0.003, 4.872], [-1.597, 2.764, 4.873], [-4.781, 4.61, 5.508], [-0.005, 1.838, 5.498], [-1.593, 4.603, 5.514], [-3.188, 1.835, 5.5], [-3.192, 1.823, 7.453], [-0.014, 1.841, 7.452], [-4.782, 4.619, 7.47], [-1.586, 4.601, 7.482], [-4.787, 2.764, 8.043], [-1.611, 2.752, 8.083], [-6.374, 0.016, 8.115], [-3.18, 5.515, 8.126], [-4.788, 2.765, 9.966], [-1.64, 2.732, 10.041], [-6.368, 0.049, 10.106], [-3.157, 5.489, 10.124], [-6.368, 1.913, 10.695], [-1.535, 4.548, 10.727], [-3.243, 1.831, 10.725], [-4.798, 4.565, 10.737], [-0.065, 3.496, 12.745], [-4.059, 2.086, 13.093], [-4.075, 4.847, 13.181], [-1.72, 2.005, 13.71], [-1.737, 4.943, 13.831], [-4.952, 0.749, 15.025], [-4.958, 3.45, 15.037], [-0.953, 3.502, 15.889], [-0.911, 0.746, 15.937], [-3.266, 0.748, 16.851], [-3.268, 3.504, 16.858], [-0.095, 4.871, 17.894], [-0.093, 2.133, 17.904], [-4.125, 4.888, 18.839], [-4.123, 2.127, 18.846], [-1.772, 4.889, 19.767], [-1.772, 2.118, 19.774], [-4.984, 0.744, 20.83], [-4.977, 3.508, 20.835], [-0.943, 0.742, 21.787], [-0.947, 3.506, 21.764], [-3.295, 0.739, 22.647], [-3.291, 3.536, 22.665], [-0.135, 4.848, 23.822], [-0.16, 2.122, 23.82], [-4.125, 4.918, 24.645], [-4.127, 2.136, 24.568], [-1.801, 4.827, 25.78], [-1.849, 2.02, 25.764]]}, "structure_relaxed_in_r2scan": {"lattice_angstrom": [[0.0, 5.523, 0.0], [-6.377, 0.0, 0.0], [0.931, -0.292, 41.795]], "species": ["Ge", "Ge", "Pt", "Pt", "Ge", "Ge", "Ge", "Ge", "N", "N", "N", "N", "Ga", "Ga", "Ga", "Ga", "N", "N", "N", "N", "Ga", "Ga", "Ga", "Ga", "N", "N", "N", "N", "Ga", "Ga", "Ga", "Ga", "N", "N", "N", "N", "Ga", "Ga", "Ga", "Ga", "N", "N", "N", "N", "Ga", "Ga", "Ga", "Ga", "N", "N", "N", "N", "Ga", "Ga", "Ga", "Ga", "N", "N", "N", "N", "Ga", "Ga", "Ga", "Ga", "N", "N", "N", "N", "Ga", "Ga", "Ga", "Ga", "N", "N", "N", "N", "Ga", "Ga", "Ga", "Ga", "Pt", "Pt", "Pt", "Ge", "Ge", "Ge", "Ge", "Pt", "Pt", "Ge", "Ge", "Ge", "Ge", "Pt", "Pt", "Ge", "Ge", "Ge", "Ge", "Pt", "Pt", "Ge", "Ge", "Ge", "Ge", "Pt", "Pt", "Ge", "Ge"], "cartesian_positions_angstrom": [[-6.436, 1.071, -15.809], [-5.388, 3.826, -15.166], [-1.783, 0.974, -14.106], [-3.013, 3.711, -14.034], [-6.34, 5.304, -12.703], [-1.104, 2.88, -12.639], [-3.664, 0.13, -12.659], [-4.861, 2.65, -12.624], [-3.243, 0.01, -10.729], [-1.534, 2.752, -10.705], [-0.031, 0.011, -10.686], [-4.752, 2.765, -10.647], [-1.627, 4.609, -10.09], [-3.147, 1.849, -10.071], [-4.814, 4.606, -10.027], [-6.348, 1.828, -10.01], [-1.609, 4.606, -8.124], [-3.173, 1.842, -8.112], [-4.789, 4.606, -8.085], [-6.367, 1.842, -8.071], [-3.19, 0.005, -7.459], [-4.768, 2.761, -7.454], [-1.59, 2.769, -7.46], [-0.013, 5.518, -7.454], [-3.189, 0.004, -5.51], [-4.777, 2.762, -5.507], [-0.004, 0.001, -5.507], [-1.592, 2.766, -5.51], [-4.783, 4.605, -4.867], [0.002, 1.844, -4.867], [-1.596, 4.605, -4.864], [-3.185, 1.844, -4.864], [-4.783, 4.602, -2.917], [0.0, 1.841, -2.917], [-1.594, 4.602, -2.917], [-3.188, 1.841, -2.917], [-3.188, 0.0, -2.277], [-4.783, 2.761, -2.277], [0.0, 0.0, -2.277], [-1.594, 2.761, -2.277], [-3.188, 0.0, -0.32], [-4.783, 2.761, -0.32], [0.0, 0.0, -0.32], [-1.594, 2.761, -0.32], [-4.783, 4.602, 0.32], [0.0, 1.841, 0.32], [-1.594, 4.602, 0.32], [-3.188, 1.841, 0.32], [-4.783, 4.602, 2.277], [0.0, 1.841, 2.277], [-1.594, 4.602, 2.277], [-3.188, 1.841, 2.277], [-3.188, 0.0, 2.917], [-4.783, 2.761, 2.917], [0.0, 0.0, 2.917], [-1.594, 2.761, 2.917], [-3.182, -0.003, 4.862], [-4.778, 2.766, 4.868], [0.003, 0.0, 4.864], [-1.593, 2.766, 4.866], [-4.777, 4.612, 5.514], [0.001, 1.843, 5.501], [-1.59, 4.607, 5.519], [-3.184, 1.834, 5.505], [-3.182, 1.819, 7.449], [0.0, 1.846, 7.44], [-4.773, 4.619, 7.467], [-1.582, 4.608, 7.474], [-4.774, 2.761, 8.057], [-1.598, 2.756, 8.086], [-6.368, 0.022, 8.121], [-3.174, 5.511, 8.147], [-4.764, 2.77, 9.973], [-1.617, 2.739, 10.016], [-6.364, 0.062, 10.084], [-3.147, 5.484, 10.142], [-6.356, 1.92, 10.73], [-1.51, 4.544, 10.759], [-3.2, 1.843, 10.714], [-4.817, 4.57, 10.741], [-0.047, 3.476, 12.726], [-4.032, 2.08, 13.055], [-4.084, 4.85, 13.18], [-1.734, 2.034, 13.718], [-1.751, 4.902, 13.835], [-4.982, 0.766, 14.978], [-5.005, 3.426, 15.004], [-1.029, 3.477, 15.805], [-0.96, 0.733, 15.874], [-3.326, 0.721, 16.776], [-3.34, 3.476, 16.785], [-0.158, 4.838, 17.816], [-0.184, 2.106, 17.859], [-4.169, 4.876, 18.745], [-4.2, 2.107, 18.758], [-1.807, 4.892, 19.665], [-1.837, 2.091, 19.681], [-5.013, 0.739, 20.737], [-5.044, 3.501, 20.704], [-0.968, 0.726, 21.735], [-1.026, 3.491, 21.617], [-3.338, 0.728, 22.534], [-3.368, 3.508, 22.5], [-0.187, 4.823, 23.685], [-0.212, 2.143, 23.691], [-4.146, 4.871, 24.525], [-4.146, 2.141, 24.486], [-1.836, 4.824, 25.609], [-1.875, 2.052, 25.596]]}}], "notes_on_the_results": {"notes": ["the search could add or remove atoms at the chemical potentials given, as if from a reservoir, and the interface energy includes what that gained; had the two crystals been their only source, with pure elements left over, the same cells would give 1.58 J/m², or less if those elements reacted in turn"]}, "run_times": ["structure search with the learned potential PET-MAD, 4 runs (99 to 173 atoms): 366 to 1,055 s each on 16 vCPUs (AMD EPYC, Intel Xeon).", "r²SCAN relaxation in our DFT code, 2 runs (99 to 109 atoms): 88 to 125 s each on 16 vCPUs (AMD EPYC).", "r²SCAN single point in our DFT code (99 atoms): 241 s on 16 vCPUs (AMD EPYC).", "r²SCAN single point in our DFT code (109 atoms): 155 s on 16 vCPUs (AMD EPYC)."]}